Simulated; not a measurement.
{"formula": "ThGaAl", "space_group": "P-6m2", "property": "Bader charges", "method": {"name": "r²SCAN, with Bader's analysis of the density", "program": "our DFT code", "known_error": "In our tests on over 100 crystals, our DFT code's and VASP's mean charges of an element differed by 0.01 e in the median, and by about 0.3 e at most, in perchlorates, where our DFT code's match a calculation with all the electrons."}, "notes": ["A Bader charge is not an oxidation state: in a salt it's usually smaller, and in an alloy it also counts how the atoms share the space.", "Our own script averages the atoms' charges, and gives any maximum of the density on a bond between two like atoms of a non-metal or metalloid to those atoms.", "Electrons between the atoms, as in an electride, count as an atom's unless the density has a maximum there.", "The values leave out spin–orbit coupling."], "structure": {"cell": {"a": 4.291, "c": 4.272}, "sites": [["Th", "1a", 0, 0, 0], ["Ga", "1d", "1/3", "2/3", 0.5], ["Al", "1f", "2/3", "1/3", 0.5]], "relaxed_in": "r²SCAN", "starting_structure": "a calculated one from the Alexandria database"}, "values": {"mean_charges_e": {"Th": 1.49, "Ga": -2.12, "Al": 0.63}, "mean_basin_volumes_Å3": {"Th": 25.6, "Ga": 27.9, "Al": 14.7}}, "ground_state": {"method": "r²SCAN", "program": "our DFT code", "energy_above_hull_meV_per_atom": 0, "magnetic_order": "none"}, "run_times": {"this_property": ["Our DFT code, r²SCAN single point with Bader charges (3 atoms, 16×16×16 k-mesh): 19 s on 4 vCPUs (Intel Xeon)."]}}